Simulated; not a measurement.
{"material": "amorphous Y₀.₉Ba₀.₁O₀.₈₈N₀.₃₈ on 4H-SiC", "family": "amorphous insulators on GaN and silicon carbide", "design": {"channel": "4H-SiC", "host": "Y", "guest": "Ba", "share": 0.1, "nitrogen": 0.3}, "what": "one periodic stack of amorphous Y₀.₉Ba₀.₁O₀.₈₈N₀.₃₈ and 4H-SiC(0001), with two interfaces", "formula": "Ba4Y36C120H24N18O43Si120", "method": "Quenched from the melt with the learned potential PET-MAD, and partly relaxed in r²SCAN with the channel's inner planes held. The barriers use this stack's line-up, HSE06 edges for the channel, and dielectric-dependent PBE0 edges for the vibrating glass. The channel is two mirrored halves, whose backs are capped with hydrogen and face each other across a gap.", "check_against_measurements": {"summary": "Barriers for holes were compared with 18 photoemission values from three groups, mostly of simple oxides on GaN. A change of insulator within one group's values was 0.63 eV off, against 1.03 eV for predicting no change, but among the metal oxides alone it was hardly better than predicting no change. Barriers for electrons failed the same check (1.6 eV off, no better than no change), and oxynitrides, the interface's own dipole and the other properties are unchecked.", "properties": {"barrier for holes": {"bar": "missed, with an error in a change of 0.63 eV, where 0.5 was allowed and predicting no change gives 1.03", "least_change_taken_as_resolved": "0.65 eV"}}, "failed": {"barrier for electrons": "an error in a change of 1.63 eV, against a bar of 0.50 and 1.60 for predicting no change"}}, "known_limit": "Against 12 measured cases on GaN and SiC, ten of this method's conduction edges were within about 0.8 eV, as often high as low. MgO's was about 3 eV too low, and that of an oxide of Al and Ti 1.5 eV too high. So a change in the barrier for electrons between insulators was no better than predicting none.", "caveats": ["By our own rule, a cell is partly crystallised if its cations' strongest Bragg peak is over half a perfect crystal's. Glassy ones have 0.15 to 0.4 of it, and some lie between.", "The hybrid's gaps of these glasses can miss those of real films by about 2 eV either way. Silica's is 9.9 eV against a measured 8.9 (Afanas'ev and Stesmans, 2000), and MgO's barriers on GaN are 2.3 eV for holes and 0.1 for electrons, against a measured 1.2 and 2.8 (Supardan and colleagues, 2019)."], "quench_ps": 13.8, "partly_crystallised": false, "strongest_bragg_peak_of_the_cations": 0.369, "barriers_ev": {"electrons": -0.164, "holes": 0.306}, "r2scan_gap_at_one_k_point_ev": 0.877, "largest_force_left_ev_angstrom": 0.117, "structure_from_learned_potential": {"lattice_angstrom": [[9.228, 5.328, 0.0], [-9.228, 5.328, 0.0], [0.0, 0.0, 47.703]], "sites_fractional": [["Si", 0.0023, 0.5074, 0.5738], ["Si", 0.1651, 0.8409, 0.5772], ["Si", 0.0013, 0.9958, 0.5754], ["Si", 0.1594, 0.331, 0.5757], ["Si", 0.3325, 0.6667, 0.5632], ["Si", 0.3379, 0.1812, 0.5751], ["Si", 0.501, 0.5067, 0.5763], ["Si", 0.6661, 0.8396, 0.5757], ["Si", 0.4898, 1.0, 0.574], ["Si", 0.6748, 0.3267, 0.578], ["Si", 0.8245, 0.6648, 0.5778], ["Si", 0.837, 0.1671, 0.5755], ["C", 0.1686, 0.674, 0.5605], ["C", 0.3294, 0.0071, 0.5615], ["C", 0.165, 0.1684, 0.5619], ["C", 0.33, 0.4965, 0.5615], ["C", 0.4993, 0.8366, 0.5608], ["C", 0.5088, 0.3417, 0.5628], ["C", 0.6635, 0.672, 0.5622], ["C", 0.8354, 0.0008, 0.5621], ["C", 0.6657, 0.1603, 0.5619], ["C", 0.8322, 0.5011, 0.5626], ["C", 0.9955, 0.8286, 0.5621], ["C", 0.9982, 0.3362, 0.5615], ["Si", 0.1656, 0.6685, 0.5206], ["Si", 0.3322, 0.002, 0.5221], ["Si", 0.166, 0.1664, 0.5222], ["Si", 0.3328, 0.4975, 0.521], ["Si", 0.5015, 0.8353, 0.5206], ["Si", 0.5029, 0.3353, 0.5228], ["Si", 0.667, 0.6676, 0.5225], ["Si", 0.834, 0.9999, 0.5222], ["Si", 0.6666, 0.1663, 0.5222], ["Si", 0.8321, 0.4999, 0.5227], ["Si", 0.999, 0.8323, 0.5226], ["Si", 0.9988, 0.3329, 0.5219], ["C", 0.1667, 0.5, 0.5086], ["C", 0.3333, 0.8333, 0.5086], ["C", 0.1667, 1.0, 0.5086], ["C", 0.3333, 0.3333, 0.5086], ["C", 0.5, 0.6667, 0.5086], ["C", 0.5, 0.1667, 0.5086], ["C", 0.6667, 0.5, 0.5086], ["C", 0.8333, 0.8333, 0.5086], ["C", 0.6667, 1.0, 0.5086], ["C", 0.8333, 0.3333, 0.5086], ["C", 0.0, 0.6667, 0.5086], ["C", 0.0, 0.1667, 0.5086], ["Si", 0.1667, 0.5, 0.4689], ["Si", 0.3333, 0.8333, 0.4689], ["Si", 0.1667, 1.0, 0.4689], ["Si", 0.3333, 0.3333, 0.4689], ["Si", 0.5, 0.6667, 0.4689], ["Si", 0.5, 0.1667, 0.4689], ["Si", 0.6667, 0.5, 0.4689], ["Si", 0.8333, 0.8333, 0.4689], ["Si", 0.6667, 1.0, 0.4689], ["Si", 0.8333, 0.3333, 0.4689], ["Si", 0.0, 0.6667, 0.4689], ["Si", 0.0, 0.1667, 0.4689], ["C", 0.1667, 0.6667, 0.4557], ["C", 0.3333, 0.0, 0.4557], ["C", 0.1667, 0.1667, 0.4557], ["C", 0.3333, 0.5, 0.4557], ["C", 0.5, 0.8333, 0.4557], ["C", 0.5, 0.3333, 0.4557], ["C", 0.6667, 0.6667, 0.4557], ["C", 0.8333, 0.0, 0.4557], ["C", 0.6667, 0.1667, 0.4557], ["C", 0.8333, 0.5, 0.4557], ["C", 0.0, 0.8333, 0.4557], ["C", 0.0, 0.3333, 0.4557], ["Si", 0.1667, 0.6667, 0.4161], ["Si", 0.3333, 0.0, 0.4161], ["Si", 0.1667, 0.1667, 0.4161], ["Si", 0.3333, 0.5, 0.4161], ["Si", 0.5, 0.8333, 0.4161], ["Si", 0.5, 0.3333, 0.4161], ["Si", 0.6667, 0.6667, 0.4161], ["Si", 0.8333, 0.0, 0.4161], ["Si", 0.6667, 0.1667, 0.4161], ["Si", 0.8333, 0.5, 0.4161], ["Si", 0.0, 0.8333, 0.4161], ["Si", 0.0, 0.3333, 0.4161], ["C", 1.0, 0.5, 0.403], ["C", 0.1667, 0.8333, 0.403], ["C", 0.0, 0.0, 0.403], ["C", 0.1667, 0.3333, 0.403], ["C", 0.3333, 0.6667, 0.403], ["C", 0.3333, 0.1667, 0.403], ["C", 0.5, 0.5, 0.403], ["C", 0.6667, 0.8333, 0.403], ["C", 0.5, 1.0, 0.403], ["C", 0.6667, 0.3333, 0.403], ["C", 0.8333, 0.6667, 0.403], ["C", 0.8333, 0.1667, 0.403], ["Si", 1.0, 0.5, 0.3633], ["Si", 0.1667, 0.8333, 0.3633], ["Si", 0.0, 0.0, 0.3633], ["Si", 0.1667, 0.3333, 0.3633], ["Si", 0.3333, 0.6667, 0.3633], ["Si", 0.3333, 0.1667, 0.3633], ["Si", 0.5, 0.5, 0.3633], ["Si", 0.6667, 0.8333, 0.3633], ["Si", 0.5, 1.0, 0.3633], ["Si", 0.6667, 0.3333, 0.3633], ["Si", 0.8333, 0.6667, 0.3633], ["Si", 0.8333, 0.1667, 0.3633], ["C", 0.1667, 0.6667, 0.3501], ["C", 0.3333, 0.0, 0.3501], ["C", 0.1667, 0.1667, 0.3501], ["C", 0.3333, 0.5, 0.3501], ["C", 0.5, 0.8333, 0.3501], ["C", 0.5, 0.3333, 0.3501], ["C", 0.6667, 0.6667, 0.3501], ["C", 0.8333, 0.0, 0.3501], ["C", 0.6667, 0.1667, 0.3501], ["C", 0.8333, 0.5, 0.3501], ["C", 0.0, 0.8333, 0.3501], ["C", 0.0, 0.3333, 0.3501], ["H", 0.1667, 0.6667, 0.3277], ["H", 0.3333, 0.0, 0.3277], ["H", 0.1667, 0.1667, 0.3277], ["H", 0.3333, 0.5, 0.3277], ["H", 0.5, 0.8333, 0.3277], ["H", 0.5, 0.3333, 0.3277], ["H", 0.6667, 0.6667, 0.3277], ["H", 0.8333, 0.0, 0.3277], ["H", 0.6667, 0.1667, 0.3277], ["H", 0.8333, 0.5, 0.3277], ["H", 0.0, 0.8333, 0.3277], ["H", 0.0, 0.3333, 0.3277], ["Si", 0.9938, 0.497, 0.9999], ["Si", 0.1696, 0.8353, 0.0086], ["Si", 0.0013, 0.0048, 0.9988], ["Si", 0.1703, 0.3343, 0.9966], ["Si", 0.3314, 0.6667, 0.9995], ["Si", 0.3232, 0.154, 0.9973], ["Si", 0.5004, 0.501, 0.9963], ["Si", 0.6631, 0.8304, 0.9991], ["Si", 0.5008, 0.9969, 1.0], ["Si", 0.6636, 0.3377, 0.0002], ["Si", 0.838, 0.6709, 0.9978], ["Si", 0.8344, 0.1682, 0.0072], ["C", 0.163, 0.663, 0.0136], ["C", 0.3391, 0.0003, 0.0147], ["C", 0.1655, 0.1672, 0.0125], ["C", 0.3341, 0.5015, 0.0118], ["C", 0.499, 0.8317, 0.0132], ["C", 0.4925, 0.3293, 0.0116], ["C", 0.6685, 0.6671, 0.0119], ["C", 0.8315, 0.9986, 0.0127], ["C", 0.6658, 0.1677, 0.0128], ["C", 0.8319, 0.5019, 0.0133], ["C", 0.0024, 0.8385, 0.0134], ["C", 0.0021, 0.3346, 0.0131], ["Si", 0.1661, 0.6654, 0.0536], ["Si", 0.335, 0.0011, 0.0539], ["Si", 0.1674, 0.1676, 0.0519], ["Si", 0.3344, 0.4999, 0.0516], ["Si", 0.4996, 0.8321, 0.0526], ["Si", 0.4977, 0.3333, 0.0516], ["Si", 0.6661, 0.6656, 0.0517], ["Si", 0.8333, 0.9992, 0.0532], ["Si", 0.666, 0.167, 0.0534], ["Si", 0.8325, 0.5008, 0.0526], ["Si", 0.9998, 0.8344, 0.0534], ["Si", 0.0012, 0.334, 0.0532], ["C", 0.1667, 0.5, 0.0659], ["C", 0.3333, 0.8333, 0.0659], ["C", 0.1667, 1.0, 0.0659], ["C", 0.3333, 0.3333, 0.0659], ["C", 0.5, 0.6667, 0.0659], ["C", 0.5, 0.1667, 0.0659], ["C", 0.6667, 0.5, 0.0659], ["C", 0.8333, 0.8333, 0.0659], ["C", 0.6667, 1.0, 0.0659], ["C", 0.8333, 0.3333, 0.0659], ["C", 0.0, 0.6667, 0.0659], ["C", 0.0, 0.1667, 0.0659], ["Si", 0.1667, 0.5, 0.1056], ["Si", 0.3333, 0.8333, 0.1056], ["Si", 0.1667, 1.0, 0.1056], ["Si", 0.3333, 0.3333, 0.1056], ["Si", 0.5, 0.6667, 0.1056], ["Si", 0.5, 0.1667, 0.1056], ["Si", 0.6667, 0.5, 0.1056], ["Si", 0.8333, 0.8333, 0.1056], ["Si", 0.6667, 1.0, 0.1056], ["Si", 0.8333, 0.3333, 0.1056], ["Si", 0.0, 0.6667, 0.1056], ["Si", 0.0, 0.1667, 0.1056], ["C", 0.1667, 0.6667, 0.1188], ["C", 0.3333, 0.0, 0.1188], ["C", 0.1667, 0.1667, 0.1188], ["C", 0.3333, 0.5, 0.1188], ["C", 0.5, 0.8333, 0.1188], ["C", 0.5, 0.3333, 0.1188], ["C", 0.6667, 0.6667, 0.1188], ["C", 0.8333, 0.0, 0.1188], ["C", 0.6667, 0.1667, 0.1188], ["C", 0.8333, 0.5, 0.1188], ["C", 0.0, 0.8333, 0.1188], ["C", 0.0, 0.3333, 0.1188], ["Si", 0.1667, 0.6667, 0.1584], ["Si", 0.3333, 0.0, 0.1584], ["Si", 0.1667, 0.1667, 0.1584], ["Si", 0.3333, 0.5, 0.1584], ["Si", 0.5, 0.8333, 0.1584], ["Si", 0.5, 0.3333, 0.1584], ["Si", 0.6667, 0.6667, 0.1584], ["Si", 0.8333, 0.0, 0.1584], ["Si", 0.6667, 0.1667, 0.1584], ["Si", 0.8333, 0.5, 0.1584], ["Si", 0.0, 0.8333, 0.1584], ["Si", 0.0, 0.3333, 0.1584], ["C", 1.0, 0.5, 0.1714], ["C", 0.1667, 0.8333, 0.1714], ["C", 0.0, 0.0, 0.1714], ["C", 0.1667, 0.3333, 0.1714], ["C", 0.3333, 0.6667, 0.1714], ["C", 0.3333, 0.1667, 0.1714], ["C", 0.5, 0.5, 0.1714], ["C", 0.6667, 0.8333, 0.1714], ["C", 0.5, 1.0, 0.1714], ["C", 0.6667, 0.3333, 0.1714], ["C", 0.8333, 0.6667, 0.1714], ["C", 0.8333, 0.1667, 0.1714], ["Si", 1.0, 0.5, 0.2111], ["Si", 0.1667, 0.8333, 0.2111], ["Si", 0.0, 0.0, 0.2111], ["Si", 0.1667, 0.3333, 0.2111], ["Si", 0.3333, 0.6667, 0.2111], ["Si", 0.3333, 0.1667, 0.2111], ["Si", 0.5, 0.5, 0.2111], ["Si", 0.6667, 0.8333, 0.2111], ["Si", 0.5, 1.0, 0.2111], ["Si", 0.6667, 0.3333, 0.2111], ["Si", 0.8333, 0.6667, 0.2111], ["Si", 0.8333, 0.1667, 0.2111], ["C", 0.1667, 0.6667, 0.2243], ["C", 0.3333, 0.0, 0.2243], ["C", 0.1667, 0.1667, 0.2243], ["C", 0.3333, 0.5, 0.2243], ["C", 0.5, 0.8333, 0.2243], ["C", 0.5, 0.3333, 0.2243], ["C", 0.6667, 0.6667, 0.2243], ["C", 0.8333, 0.0, 0.2243], ["C", 0.6667, 0.1667, 0.2243], ["C", 0.8333, 0.5, 0.2243], ["C", 0.0, 0.8333, 0.2243], ["C", 0.0, 0.3333, 0.2243], ["H", 0.1667, 0.6667, 0.2468], ["H", 0.3333, 0.0, 0.2468], ["H", 0.1667, 0.1667, 0.2468], ["H", 0.3333, 0.5, 0.2468], ["H", 0.5, 0.8333, 0.2468], ["H", 0.5, 0.3333, 0.2468], ["H", 0.6667, 0.6667, 0.2468], ["H", 0.8333, 0.0, 0.2468], ["H", 0.6667, 0.1667, 0.2468], ["H", 0.8333, 0.5, 0.2468], ["H", 0.0, 0.8333, 0.2468], ["H", 0.0, 0.3333, 0.2468], ["Y", 0.4901, 0.8295, 0.9353], ["N", 0.1664, 0.3365, 0.9618], ["N", 0.9188, 0.5064, 0.8645], ["N", 0.8661, 0.8887, 0.67], ["Y", 0.7626, 0.9926, 0.7003], ["O", 0.0865, 0.3408, 0.8975], ["Y", 0.1578, 0.5028, 0.935], ["Y", 0.3001, 0.0497, 0.6381], ["O", 0.3896, 0.8388, 0.7826], ["N", 0.9852, 0.4597, 0.7342], ["Y", 0.1806, 0.6522, 0.7572], ["O", 0.4623, 0.98, 0.608], ["N", 0.0271, 0.927, 0.9107], ["Y", 0.4203, 0.033, 0.7517], ["Y", 0.0154, 0.7407, 0.8799], ["O", 0.1795, 0.884, 0.6737], ["O", 0.4751, 0.4993, 0.867], ["Y", 0.9831, 0.1009, 0.6426], ["O", 0.4524, 0.978, 0.9034], ["O", 0.852, 0.7495, 0.8472], ["N", 0.1593, 0.4715, 0.6649], ["Y", 0.7643, 0.3695, 0.7644], ["O", 0.6658, 0.8683, 0.9048], ["O", 0.8619, 0.2836, 0.7962], ["Y", 0.8648, 0.2945, 0.8836], ["N", 0.8326, 0.1881, 0.6731], ["N", 0.5803, 0.0461, 0.7194], ["O", 0.5539, 0.8582, 0.6672], ["Y", 0.3831, 0.1054, 0.8739], ["O", 0.3151, 0.1475, 0.7306], ["Y", 0.9351, 0.3895, 0.64], ["O", 0.2504, 0.827, 0.7284], ["O", 0.5046, 0.998, 0.9659], ["O", 0.9851, 0.1216, 0.7218], ["N", 0.8444, 0.5078, 0.6653], ["Ba", 0.2937, 0.6952, 0.6263], ["O", 0.523, 0.5179, 0.6671], ["O", 0.587, 0.2788, 0.8571], ["N", 0.7938, 0.6558, 0.6133], ["Y", 0.392, 0.8962, 0.691], ["Y", 0.1049, 0.8509, 0.9471], ["Y", 0.6856, 0.5082, 0.8587], ["Y", 0.6506, 0.1931, 0.8224], ["O", 0.3632, 0.6167, 0.9097], ["Y", 0.4882, 0.4903, 0.9156], ["O", 0.9909, 0.4887, 0.9663], ["O", 0.4666, 0.0067, 0.841], ["O", 0.1389, 0.3995, 0.8285], ["Ba", 0.456, 0.4313, 0.7202], ["N", 0.1972, 0.1775, 0.6656], ["N", 0.695, 0.4342, 0.7253], ["N", 0.6935, 0.3011, 0.613], ["Y", 0.9846, 0.4818, 0.8214], ["O", 0.3495, 0.2157, 0.6088], ["O", 0.5099, 0.5118, 0.9625], ["O", 0.1519, 0.332, 0.6097], ["O", 0.4872, 0.5208, 0.6105], ["Y", 0.9805, 0.763, 0.6417], ["O", 0.3822, 0.7153, 0.8403], ["Y", 0.2727, 0.8366, 0.8214], ["O", 0.3194, 0.6805, 0.9656], ["Y", 0.2756, 0.5004, 0.8649], ["Y", 0.6541, 0.7387, 0.6467], ["O", 0.0686, 0.6651, 0.9203], ["O", 0.4948, 0.1028, 0.6641], ["O", 0.7576, 0.0972, 0.8558], ["Y", 0.6662, 0.2496, 0.694], ["Y", 0.0378, 0.336, 0.7009], ["O", 0.0344, 0.5368, 0.607], ["Y", 0.3047, 0.3934, 0.6451], ["N", 0.8709, 0.6927, 0.9633], ["Ba", 0.9567, 0.0168, 0.8621], ["Y", 0.5535, 0.9042, 0.8692], ["Y", 0.805, 0.8197, 0.9322], ["Y", 0.9051, 0.5869, 0.7076], ["O", 0.3044, 0.5321, 0.766], ["N", 0.2917, 0.0963, 0.9635], ["O", 0.7564, 0.4762, 0.8093], ["Y", 0.4624, 0.6858, 0.7954], ["O", 0.0075, 0.9852, 0.6095], ["O", 0.1804, 0.9229, 0.8542], ["O", 0.6602, 0.8395, 0.9651], ["O", 0.65, 0.8592, 0.6097], ["Y", 0.1684, 0.1702, 0.9335], ["Ba", 0.0777, 0.2735, 0.7764], ["Y", 0.5094, 0.17, 0.9369], ["O", 0.6773, 0.7356, 0.7899], ["O", 0.6641, 0.34, 0.9665], ["Y", 0.6459, 0.0654, 0.6343], ["O", 0.562, 0.1918, 0.7817], ["N", 0.0679, 0.6878, 0.7958], ["Y", 0.1303, 0.0371, 0.7017], ["O", 0.9875, 0.9937, 0.9648], ["O", 0.7339, 0.2852, 0.9168], ["Y", 0.8541, 0.7043, 0.8027], ["O", 0.7293, 0.5969, 0.9066], ["Y", 0.831, 0.5022, 0.9362], ["N", 0.3836, 0.2496, 0.9103], ["O", 0.8547, 0.1648, 0.6103], ["N", 0.1685, 0.8408, 0.6127], ["Y", 0.6484, 0.4502, 0.6351]]}, "structure_after_r2scan": {"lattice_angstrom": [[9.228, 5.328, 0.0], [-9.228, 5.328, 0.0], [0.0, 0.0, 47.703]], "sites_fractional": [["Si", 0.002, 0.5057, 0.5737], ["Si", 0.1652, 0.8398, 0.5768], ["Si", 0.0015, 0.9953, 0.575], ["Si", 0.1596, 0.3299, 0.5753], ["Si", 0.3327, 0.6664, 0.5636], ["Si", 0.3377, 0.1803, 0.575], ["Si", 0.5017, 0.5066, 0.5761], ["Si", 0.6667, 0.8389, 0.5753], ["Si", 0.4898, 0.9994, 0.5739], ["Si", 0.6747, 0.3259, 0.5777], ["Si", 0.8251, 0.664, 0.5776], ["Si", 0.8375, 0.1664, 0.5751], ["C", 0.1687, 0.6728, 0.5605], ["C", 0.3299, 0.0068, 0.5614], ["C", 0.1654, 0.1678, 0.5617], ["C", 0.3304, 0.4966, 0.5616], ["C", 0.4993, 0.836, 0.5607], ["C", 0.5083, 0.3411, 0.5628], ["C", 0.6642, 0.6714, 0.5621], ["C", 0.8358, 0.0004, 0.5619], ["C", 0.6658, 0.1596, 0.5618], ["C", 0.8324, 0.5004, 0.5624], ["C", 0.9959, 0.8283, 0.5619], ["C", 0.9985, 0.3356, 0.5614], ["Si", 0.1658, 0.6683, 0.5207], ["Si", 0.3321, 0.0019, 0.5221], ["Si", 0.1658, 0.1661, 0.5222], ["Si", 0.3327, 0.4977, 0.5209], ["Si", 0.5013, 0.835, 0.5206], ["Si", 0.5031, 0.3353, 0.5228], ["Si", 0.6672, 0.6675, 0.5225], ["Si", 0.8342, 0.9996, 0.5222], ["Si", 0.6665, 0.166, 0.5222], ["Si", 0.8321, 0.4996, 0.5227], ["Si", 0.9991, 0.8322, 0.5225], ["Si", 0.9987, 0.3326, 0.5219], ["C", 0.1667, 0.5, 0.5086], ["C", 0.3333, 0.8333, 0.5086], ["C", 0.1667, 1.0, 0.5086], ["C", 0.3333, 0.3333, 0.5086], ["C", 0.5, 0.6667, 0.5086], ["C", 0.5, 0.1667, 0.5086], ["C", 0.6667, 0.5, 0.5086], ["C", 0.8333, 0.8333, 0.5086], ["C", 0.6667, 1.0, 0.5086], ["C", 0.8333, 0.3333, 0.5086], ["C", 0.0, 0.6667, 0.5086], ["C", 0.0, 0.1667, 0.5086], ["Si", 0.1667, 0.5, 0.4689], ["Si", 0.3333, 0.8333, 0.4689], ["Si", 0.1667, 1.0, 0.4689], ["Si", 0.3333, 0.3333, 0.4689], ["Si", 0.5, 0.6667, 0.4689], ["Si", 0.5, 0.1667, 0.4689], ["Si", 0.6667, 0.5, 0.4689], ["Si", 0.8333, 0.8333, 0.4689], ["Si", 0.6667, 1.0, 0.4689], ["Si", 0.8333, 0.3333, 0.4689], ["Si", 0.0, 0.6667, 0.4689], ["Si", 0.0, 0.1667, 0.4689], ["C", 0.1667, 0.6667, 0.4557], ["C", 0.3333, 0.0, 0.4557], ["C", 0.1667, 0.1667, 0.4557], ["C", 0.3333, 0.5, 0.4557], ["C", 0.5, 0.8333, 0.4557], ["C", 0.5, 0.3333, 0.4557], ["C", 0.6667, 0.6667, 0.4557], ["C", 0.8333, 0.0, 0.4557], ["C", 0.6667, 0.1667, 0.4557], ["C", 0.8333, 0.5, 0.4557], ["C", 0.0, 0.8333, 0.4557], ["C", 0.0, 0.3333, 0.4557], ["Si", 0.1667, 0.6667, 0.4161], ["Si", 0.3333, 0.0, 0.4161], ["Si", 0.1667, 0.1667, 0.4161], ["Si", 0.3333, 0.5, 0.4161], ["Si", 0.5, 0.8333, 0.4161], ["Si", 0.5, 0.3333, 0.4161], ["Si", 0.6667, 0.6667, 0.4161], ["Si", 0.8333, 0.0, 0.4161], ["Si", 0.6667, 0.1667, 0.4161], ["Si", 0.8333, 0.5, 0.4161], ["Si", 0.0, 0.8333, 0.4161], ["Si", 0.0, 0.3333, 0.4161], ["C", 1.0, 0.5, 0.403], ["C", 0.1667, 0.8333, 0.403], ["C", 0.0, 0.0, 0.403], ["C", 0.1667, 0.3333, 0.403], ["C", 0.3333, 0.6667, 0.403], ["C", 0.3333, 0.1667, 0.403], ["C", 0.5, 0.5, 0.403], ["C", 0.6667, 0.8333, 0.403], ["C", 0.5, 1.0, 0.403], ["C", 0.6667, 0.3333, 0.403], ["C", 0.8333, 0.6667, 0.403], ["C", 0.8333, 0.1667, 0.403], ["Si", 1.0, 0.5, 0.3633], ["Si", 0.1667, 0.8333, 0.3633], ["Si", 0.0, 0.0, 0.3633], ["Si", 0.1667, 0.3333, 0.3633], ["Si", 0.3333, 0.6667, 0.3633], ["Si", 0.3333, 0.1667, 0.3633], ["Si", 0.5, 0.5, 0.3633], ["Si", 0.6667, 0.8333, 0.3633], ["Si", 0.5, 1.0, 0.3633], ["Si", 0.6667, 0.3333, 0.3633], ["Si", 0.8333, 0.6667, 0.3633], ["Si", 0.8333, 0.1667, 0.3633], ["C", 0.1667, 0.6667, 0.3501], ["C", 0.3333, 0.0, 0.3501], ["C", 0.1667, 0.1667, 0.3501], ["C", 0.3333, 0.5, 0.3501], ["C", 0.5, 0.8333, 0.3501], ["C", 0.5, 0.3333, 0.3501], ["C", 0.6667, 0.6667, 0.3501], ["C", 0.8333, 0.0, 0.3501], ["C", 0.6667, 0.1667, 0.3501], ["C", 0.8333, 0.5, 0.3501], ["C", 0.0, 0.8333, 0.3501], ["C", 0.0, 0.3333, 0.3501], ["H", 0.1667, 0.6667, 0.3277], ["H", 0.3333, 0.0, 0.3277], ["H", 0.1667, 0.1667, 0.3277], ["H", 0.3333, 0.5, 0.3277], ["H", 0.5, 0.8333, 0.3277], ["H", 0.5, 0.3333, 0.3277], ["H", 0.6667, 0.6667, 0.3277], ["H", 0.8333, 0.0, 0.3277], ["H", 0.6667, 0.1667, 0.3277], ["H", 0.8333, 0.5, 0.3277], ["H", 0.0, 0.8333, 0.3277], ["H", 0.0, 0.3333, 0.3277], ["Si", 0.9932, 0.4944, 0.9999], ["Si", 0.1694, 0.8342, 0.0092], ["Si", 0.001, 0.0038, 0.9987], ["Si", 0.1702, 0.3326, 0.9964], ["Si", 0.3316, 0.6658, 0.9992], ["Si", 0.3231, 0.1525, 0.9969], ["Si", 0.5009, 0.5003, 0.996], ["Si", 0.6631, 0.8295, 0.999], ["Si", 0.5009, 0.9956, 0.9998], ["Si", 0.6632, 0.336, 1.0], ["Si", 0.838, 0.669, 0.9977], ["Si", 0.8342, 0.1673, 0.0069], ["C", 0.1629, 0.6622, 0.0133], ["C", 0.3386, 0.9991, 0.0145], ["C", 0.1656, 0.1659, 0.0124], ["C", 0.3343, 0.5006, 0.0116], ["C", 0.4989, 0.8306, 0.0131], ["C", 0.4928, 0.3286, 0.0113], ["C", 0.6686, 0.6662, 0.0117], ["C", 0.8314, 0.9978, 0.0126], ["C", 0.6656, 0.1668, 0.0128], ["C", 0.8315, 0.4999, 0.0132], ["C", 0.0019, 0.837, 0.0133], ["C", 0.0022, 0.333, 0.0131], ["Si", 0.1659, 0.6651, 0.0536], ["Si", 0.3351, 0.0009, 0.0538], ["Si", 0.1673, 0.1675, 0.0518], ["Si", 0.3346, 0.4998, 0.0514], ["Si", 0.4996, 0.8318, 0.0525], ["Si", 0.4976, 0.3331, 0.0513], ["Si", 0.666, 0.6652, 0.0515], ["Si", 0.8334, 0.9994, 0.0531], ["Si", 0.6661, 0.1667, 0.0532], ["Si", 0.8321, 0.5002, 0.0524], ["Si", 0.9999, 0.8343, 0.0534], ["Si", 0.0009, 0.3334, 0.0531], ["C", 0.1667, 0.5, 0.0659], ["C", 0.3333, 0.8333, 0.0659], ["C", 0.1667, 1.0, 0.0659], ["C", 0.3333, 0.3333, 0.0659], ["C", 0.5, 0.6667, 0.0659], ["C", 0.5, 0.1667, 0.0659], ["C", 0.6667, 0.5, 0.0659], ["C", 0.8333, 0.8333, 0.0659], ["C", 0.6667, 1.0, 0.0659], ["C", 0.8333, 0.3333, 0.0659], ["C", 0.0, 0.6667, 0.0659], ["C", 0.0, 0.1667, 0.0659], ["Si", 0.1667, 0.5, 0.1056], ["Si", 0.3333, 0.8333, 0.1056], ["Si", 0.1667, 1.0, 0.1056], ["Si", 0.3333, 0.3333, 0.1056], ["Si", 0.5, 0.6667, 0.1056], ["Si", 0.5, 0.1667, 0.1056], ["Si", 0.6667, 0.5, 0.1056], ["Si", 0.8333, 0.8333, 0.1056], ["Si", 0.6667, 1.0, 0.1056], ["Si", 0.8333, 0.3333, 0.1056], ["Si", 0.0, 0.6667, 0.1056], ["Si", 0.0, 0.1667, 0.1056], ["C", 0.1667, 0.6667, 0.1188], ["C", 0.3333, 0.0, 0.1188], ["C", 0.1667, 0.1667, 0.1188], ["C", 0.3333, 0.5, 0.1188], ["C", 0.5, 0.8333, 0.1188], ["C", 0.5, 0.3333, 0.1188], ["C", 0.6667, 0.6667, 0.1188], ["C", 0.8333, 0.0, 0.1188], ["C", 0.6667, 0.1667, 0.1188], ["C", 0.8333, 0.5, 0.1188], ["C", 0.0, 0.8333, 0.1188], ["C", 0.0, 0.3333, 0.1188], ["Si", 0.1667, 0.6667, 0.1584], ["Si", 0.3333, 0.0, 0.1584], ["Si", 0.1667, 0.1667, 0.1584], ["Si", 0.3333, 0.5, 0.1584], ["Si", 0.5, 0.8333, 0.1584], ["Si", 0.5, 0.3333, 0.1584], ["Si", 0.6667, 0.6667, 0.1584], ["Si", 0.8333, 0.0, 0.1584], ["Si", 0.6667, 0.1667, 0.1584], ["Si", 0.8333, 0.5, 0.1584], ["Si", 0.0, 0.8333, 0.1584], ["Si", 0.0, 0.3333, 0.1584], ["C", 1.0, 0.5, 0.1714], ["C", 0.1667, 0.8333, 0.1714], ["C", 0.0, 0.0, 0.1714], ["C", 0.1667, 0.3333, 0.1714], ["C", 0.3333, 0.6667, 0.1714], ["C", 0.3333, 0.1667, 0.1714], ["C", 0.5, 0.5, 0.1714], ["C", 0.6667, 0.8333, 0.1714], ["C", 0.5, 1.0, 0.1714], ["C", 0.6667, 0.3333, 0.1714], ["C", 0.8333, 0.6667, 0.1714], ["C", 0.8333, 0.1667, 0.1714], ["Si", 1.0, 0.5, 0.2111], ["Si", 0.1667, 0.8333, 0.2111], ["Si", 0.0, 0.0, 0.2111], ["Si", 0.1667, 0.3333, 0.2111], ["Si", 0.3333, 0.6667, 0.2111], ["Si", 0.3333, 0.1667, 0.2111], ["Si", 0.5, 0.5, 0.2111], ["Si", 0.6667, 0.8333, 0.2111], ["Si", 0.5, 1.0, 0.2111], ["Si", 0.6667, 0.3333, 0.2111], ["Si", 0.8333, 0.6667, 0.2111], ["Si", 0.8333, 0.1667, 0.2111], ["C", 0.1667, 0.6667, 0.2243], ["C", 0.3333, 0.0, 0.2243], ["C", 0.1667, 0.1667, 0.2243], ["C", 0.3333, 0.5, 0.2243], ["C", 0.5, 0.8333, 0.2243], ["C", 0.5, 0.3333, 0.2243], ["C", 0.6667, 0.6667, 0.2243], ["C", 0.8333, 0.0, 0.2243], ["C", 0.6667, 0.1667, 0.2243], ["C", 0.8333, 0.5, 0.2243], ["C", 0.0, 0.8333, 0.2243], ["C", 0.0, 0.3333, 0.2243], ["H", 0.1667, 0.6667, 0.2468], ["H", 0.3333, 0.0, 0.2468], ["H", 0.1667, 0.1667, 0.2468], ["H", 0.3333, 0.5, 0.2468], ["H", 0.5, 0.8333, 0.2468], ["H", 0.5, 0.3333, 0.2468], ["H", 0.6667, 0.6667, 0.2468], ["H", 0.8333, 0.0, 0.2468], ["H", 0.6667, 0.1667, 0.2468], ["H", 0.8333, 0.5, 0.2468], ["H", 0.0, 0.8333, 0.2468], ["H", 0.0, 0.3333, 0.2468], ["Y", 0.4912, 0.8273, 0.9351], ["N", 0.1668, 0.3335, 0.9614], ["N", 0.9263, 0.4999, 0.8643], ["N", 0.8679, 0.8839, 0.669], ["Y", 0.767, 0.9882, 0.7001], ["O", 0.0905, 0.3341, 0.8978], ["Y", 0.1594, 0.5002, 0.9351], ["Y", 0.3044, 0.0456, 0.6376], ["O", 0.3919, 0.8281, 0.7824], ["N", 0.9886, 0.4542, 0.7331], ["Y", 0.1838, 0.6451, 0.7568], ["O", 0.4633, 0.9789, 0.6079], ["N", 0.0273, 0.9201, 0.9106], ["Y", 0.4266, 0.0239, 0.7516], ["Y", 0.0197, 0.7353, 0.8801], ["O", 0.184, 0.878, 0.673], ["O", 0.4804, 0.4985, 0.8667], ["Y", 0.9851, 0.0991, 0.6422], ["O", 0.4558, 0.9749, 0.903], ["O", 0.856, 0.7408, 0.8474], ["N", 0.1596, 0.4613, 0.6636], ["Y", 0.7693, 0.3642, 0.7639], ["O", 0.6677, 0.8648, 0.9049], ["O", 0.8677, 0.2786, 0.7958], ["Y", 0.869, 0.2888, 0.884], ["N", 0.8364, 0.1833, 0.6728], ["N", 0.5868, 0.0417, 0.7189], ["O", 0.5555, 0.8564, 0.6663], ["Y", 0.3874, 0.1012, 0.8736], ["O", 0.3192, 0.1354, 0.7298], ["Y", 0.9376, 0.385, 0.6396], ["O", 0.2566, 0.8193, 0.728], ["O", 0.5055, 0.9962, 0.9657], ["O", 0.9899, 0.115, 0.7208], ["N", 0.8474, 0.5022, 0.6652], ["Ba", 0.2914, 0.6896, 0.6267], ["O", 0.5243, 0.5126, 0.6669], ["O", 0.5869, 0.2735, 0.8561], ["N", 0.7958, 0.6524, 0.6131], ["Y", 0.3978, 0.8957, 0.6907], ["Y", 0.1065, 0.8501, 0.9473], ["Y", 0.6893, 0.5016, 0.8598], ["Y", 0.6562, 0.1907, 0.822], ["O", 0.3646, 0.6131, 0.9094], ["Y", 0.4898, 0.4873, 0.9153], ["O", 0.991, 0.4835, 0.9663], ["O", 0.4712, 0.0017, 0.8403], ["O", 0.149, 0.3988, 0.8276], ["Ba", 0.4566, 0.4181, 0.7203], ["N", 0.1993, 0.1696, 0.6649], ["N", 0.6985, 0.4296, 0.725], ["N", 0.6931, 0.2988, 0.6126], ["Y", 0.9898, 0.4755, 0.8212], ["O", 0.3493, 0.2125, 0.6088], ["O", 0.5116, 0.5113, 0.9622], ["O", 0.153, 0.3296, 0.6094], ["O", 0.4896, 0.5208, 0.6104], ["Y", 0.9818, 0.7605, 0.6413], ["O", 0.3827, 0.7093, 0.8404], ["Y", 0.2771, 0.8301, 0.8212], ["O", 0.3185, 0.6791, 0.9654], ["Y", 0.2788, 0.495, 0.8651], ["Y", 0.6527, 0.7333, 0.6459], ["O", 0.0712, 0.6631, 0.9208], ["O", 0.5001, 0.1038, 0.6642], ["O", 0.7621, 0.0939, 0.8556], ["Y", 0.672, 0.2469, 0.6942], ["Y", 0.0449, 0.3318, 0.7007], ["O", 0.0338, 0.5333, 0.6069], ["Y", 0.3082, 0.3858, 0.6443], ["N", 0.8729, 0.6906, 0.9632], ["Ba", 0.9609, 0.011, 0.8628], ["Y", 0.5572, 0.9001, 0.8689], ["Y", 0.8052, 0.8161, 0.9328], ["Y", 0.909, 0.5842, 0.7072], ["O", 0.3057, 0.5241, 0.7653], ["N", 0.2922, 0.0934, 0.9632], ["O", 0.7595, 0.4652, 0.8096], ["Y", 0.4613, 0.6731, 0.7956], ["O", 0.0069, 0.9831, 0.6091], ["O", 0.1846, 0.9174, 0.8539], ["O", 0.6606, 0.838, 0.9649], ["O", 0.6508, 0.8581, 0.6093], ["Y", 0.1698, 0.169, 0.9335], ["Ba", 0.0818, 0.268, 0.7763], ["Y", 0.5091, 0.1672, 0.9369], ["O", 0.676, 0.7211, 0.7899], ["O", 0.6629, 0.337, 0.9662], ["Y", 0.6474, 0.0632, 0.6339], ["O", 0.5675, 0.1851, 0.7811], ["N", 0.07, 0.6802, 0.7953], ["Y", 0.1333, 0.0291, 0.701], ["O", 0.9881, 0.9921, 0.9647], ["O", 0.7357, 0.2836, 0.9162], ["Y", 0.8542, 0.6922, 0.8033], ["O", 0.7305, 0.5912, 0.9067], ["Y", 0.8327, 0.4991, 0.9367], ["N", 0.3835, 0.2459, 0.9093], ["O", 0.8554, 0.1636, 0.6099], ["N", 0.1695, 0.8382, 0.6122], ["Y", 0.653, 0.4479, 0.6353]]}, "definitions": "The barrier for holes is the channel's valence edge less the insulator's, and that for electrons is the insulator's conduction edge less the channel's. By our own rule, the glass's valence edge passes over one filled level for every 20 anions, which in oxides usually puts it 0.2 to 0.7 eV under the highest, and with nitrogen can put it further. Its conduction edge passes over up to as many empty levels that are spread over fewer than ten atoms.", "run_times": ["r²SCAN and HSE06 on the channel's crystal (8 atoms): 8 s on 16 vCPUs (Intel Xeon).", "melt, quench and vibrations of the glass with PET-MAD, 6 runs (95 atoms): 1,843 to 1,919 s each on 4 vCPUs (AMD EPYC).", "r²SCAN relaxation of the glass in the DFT code, 6 runs (95 atoms): 314 to 1,326 s each on 16 vCPUs (Intel Xeon).", "levels of the glass in the DFT code, once with HSE06 and twice with dielectric-dependent PBE0, 6 runs (95 atoms): 331 to 660 s each on 16 vCPUs (Intel Xeon).", "melt and quench of the insulator on the channel with PET-MAD, 10 runs (269 atoms): 555 to 1,448 s each on 16 vCPUs (AMD EPYC, Intel Xeon).", "r²SCAN relaxation of the stack in the DFT code, 10 runs (365 atoms): 261 to 957 s each on 16 vCPUs (Intel Xeon)."]}